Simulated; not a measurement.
{"formula": "ZnGeP2", "space_group": "I-42d", "property": "how the gap and the moments change with volume and pressure", "method": {"name": "a calculation under pressure, starting from the crystal as relaxed in optB86b-vdW", "program": "VASP 6.6.1", "run_in": "optB86b-vdW", "as_run": ["VASP calculated the response to pressure, in optB86b-vdW."], "in_general": "The crystal is held at 2% less and more volume, or 1% if its gap is narrow, with its shape and atoms relaxed, in the ground state's own method and magnetic order. The gap is that method's own, and not a hybrid's. No slope counts where the two sides differ widely, as when another band edge or spin state takes over. Our DFT code or VASP gives each cell's forces, stress, moments and levels. Our DFT code relaxes the atoms, and our own scripts do so for VASP, whose stress they correct for its cutoff. They also choose the cells and take differences."}, "notes": ["These calculations were built for searches that have targets. A number that is said to meet or count for no target, or not to be judged, is one that we don't rely on."], "caution": "Some of these results are doubtful; see the notes after them.", "structure": {"cell": {"a": 5.466, "c": 10.772}, "sites": [["Zn", "4a", 0, 0, 0], ["Ge", "4b", 0, 0, 0.5], ["P", "8d", 0.2527, 0.25, 0.125]], "relaxed_in": "optB86b-vdW", "starting_structure": "a measured one from the Crystallography Open Database"}, "values": {"gap's_slope_with_the_logarithm_of_the_volume_in_eV": null, "gap's_slope_with_pressure_in_meV_per_GPa": null, "least_direct_gap's_slope_with_the_logarithm_of_the_volume_in_eV": null, "growth_of_the_moments_for_1%_more_volume_in_%": null, "bulk_modulus_under_hydrostatic_pressure_in_GPa": 78}, "notes_on_the_results": {"notes": ["VASP calculated the response to pressure, in optB86b-vdW.", "Under pressure: with 2% less and more volume (steps of 0.02 in ln V), and the shape and atoms relaxed, the pressure changes by +1.63 and −1.50 GPa, which is a bulk modulus of 78.4 GPa. Each 1% of volume changes a by 0.34% and c by 0.32%.", "The optB86b-vdW gap changes by +6 meV when squeezed and by −51 meV when stretched. Those make no single slope, as the bottom of the conduction bands moves to another k-point when squeezed. The squeezed side alone gives a dE/d ln V of −0.29 eV and the stretched side −2.55, and neither counts for a target.", "The least direct gap changes by +87 meV when squeezed and by −140 meV when stretched. Those make no single slope. The squeezed side alone gives a dE/d ln V of −4.33 eV and the stretched side −6.99, and neither counts for a target."]}, "run_times": {"this_calculation": ["The learned potential PET-OMat, finite-difference Hessian to precondition DFT's relaxation, 5 runs (8 atoms): 8 to 11 s each on 4 vCPUs (AMD EPYC), summing to 49 s.", "VASP, optB86b-vdW relaxation in a fixed cell, 5 runs (8 atoms, 245 k-points): from 46 s (1 step) to 86 s (2 steps) on 16 vCPUs, summing to 5.0 min.", "VASP, optB86b-vdW single point with band energies, 3 runs (8 atoms, 75 k-points): from 32 s (bands at 41 k-points) to 63 s (bands at 40 k-points) on 16 vCPUs (AMD EPYC), summing to 2.2 min.", "Together these used 2.0 vCPU-hours."]}}